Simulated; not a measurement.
{"formula": "LaFe", "space_group": "Fmmm", "property": "magnetic ground state among collinear orders", "method": {"name": "r²SCAN+rVV10", "program": "dft", "known_error": "On metals of V to Ni other than oxides and halides in our tests, it told rightly whether a magnet has a net moment or is an antiferromagnet in 82 of 96, made strong magnets' net moments 14% too large on average, and gave moments to 13 of 22 that have no magnetic order. Its competing phases and elements may have used any of our builds. Put on one zero, their energies agreed within 0.13 meV per atom in nine of ten, but about one magnetic run in fifty ended in another state."}, "notes": ["The moments are spins alone, and a site's is that within a sphere whose radius is about 0.4 of its atom's shortest bond.", "r²SCAN puts the magnetic metals Cr, Fe and Co too low in energy beside many of their compounds, so one that has been made can seem unstable, most of all where that element is among its competing phases.", "Plain r²SCAN's moments in the antiferromagnetic metals that we tested were about right where the measured ones are large, but 1 to 2 μB too high where those are about 2 μB or less. Plain r²SCAN also gives moments, small or large, to many metals that have no magnetic order."], "caution": "Some of these results are doubtful; see the notes after them.", "structure": {"cell": {"a": 4.21, "b": 6.855, "c": 14.458}, "sites": [["La", "8i", 0, 0, 0.1333], ["Fe", "8h", 0, 0.3303, 0]], "relaxed_in": "r²SCAN+rVV10", "starting_structure": "a calculated one from the Alexandria database"}, "values": {"magnetic_order": "antiferromagnetic", "kind_of_order_is_decided_in_this_method": true, "net_moment_μB_per_formula_unit": 0.0, "site_moments_μB": {"Fe": [2.28, -2.28]}, "list_of_orders": [{"order": "the ground state's order (spins opposed in all of the Fe–Fe pairs at 2.33 Å, none at 2.38 Å and none at 7.31 Å)", "energy_meV_per_magnetic_atom": -21}, {"order": "parallel spins", "energy_meV_per_magnetic_atom": 0}, {"order": "spins opposed in all of the Fe–Fe pairs at 2.33 Å, none at 2.38 Å and half at 7.31 Å", "energy_meV_per_magnetic_atom": 0.0}, {"order": "spins opposed in none of the Fe–Fe pairs at 2.33 Å, none at 2.38 Å and half at 7.31 Å", "energy_meV_per_magnetic_atom": 11.7}]}, "ground_state": {"method": "r²SCAN+rVV10", "program": "dft", "energy_above_hull_meV_per_atom": 228}, "notes_on_the_results": {"notes": ["By their coarse meshes of k-points, the list's energies can be several meV off.", "The crystal's relaxation began in space group P6_3/mmc with 8 atoms in the primitive cell, and didn't keep that symmetry.", "Spins are opposed in all of the Fe–Fe pairs at 2.33 Å and in none at 2.38 Å. The spins form (010) layers 1.1 to 2.3 Å apart, two up and two down. In the usual hexagonal axes of the undistorted crystal, they are (100) layers.", "This is the lowest state found from 38 collinear starts. The list's distances and energies, per Fe, are from rougher runs with fewer k-points, on one structure close to the final one. With the two compared states relaxed and with the full k-points, this state lies 14.0 meV per Fe below parallel spins. The list leaves out further states, from +17.7 up.", "By our own fit to the orders' energies, the couplings compete. So a non-collinear order, which this search leaves out, may be lower."]}}